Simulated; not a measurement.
{"material": "amorphous Zr₆₂Al₁₆Ta₁₄Y₈ oxide", "family": "amorphous high-κ oxides", "design": {"base": "Zr", "second": "Ta", "second_percent": 14, "third": "Y", "third_percent": 8, "fourth": "Al", "fourth_percent": 16, "nitrogen": 0}, "nominal_atomic_percent": {"Al": 5.42, "O": 66.1, "Ta": 4.75, "Y": 2.71, "Zr": 21.02}, "method": "One cell of this glass, which learned potentials quenched from the melt and DFT then relaxed. One cell's values scatter about the glass's. Springs kept the hot anions from pairing. So fast a quench leaves more disorder than a real glass has, and the composition may really crystallise or unmix. VASP then calculated the cells in r²SCAN+rVV10 at one k-point, without spin. A cell counts as relaxed if no force is over 0.15 eV/Å. A learned potential proposes how the ions follow a strain or a field, and directions in which it slides are pinned. That can leave one cell's modulus a fifth too high. The moduli are Voigt's averages, an upper bound. Neighbours are counted within 1.32 times the cation's usual distance to its three nearest anions, and their means are over the cations. The mean bond length averages each kind of bond's median. The formation energy is from the elements' crystals and molecules, whose runs had their own cutoff and k-meshes, with no correction. The electrons' responses are plain r²SCAN's. The spectrum is of independent electrons on a finer mesh, with the empty bands raised by HSE06's shift. Tauc's line is fitted where α is 30,000 to 200,000 per cm, and no gap is given where it ends well below the cells' lowest transitions. The index is at 633 nm, from ε∞ in a finite field, with that spectrum's dispersion.", "check_against_measurements": {"summary": "Against measurements on dense films and bulk glasses of oxides and oxynitrides, this method's mean error, and its root-mean-square error in a change, were: density 1% low and 5% (45 cases); Young's modulus 18% low and 21% (29 cases); index 1% high and 3% (34 cases); dielectric constant κ 3% low and 37% (76 cases); Tauc gap 13% low and 23% (31 cases, and 1 with no value). Over amorphous materials of all sorts, they were 1% high and 2% for 50 bond lengths, and 1% high and 13% for 53 coordination numbers. No formation energy or thermal conductivity was compared.", "properties": {"density": {"bar": "met", "least_change_taken_as_resolved": "12%"}, "Young's modulus": {"bar": "missed, with an error in a change of 21% (23% among films), against a bar of 11% and 64% for predicting no change", "least_change_taken_as_resolved": "26%"}, "refractive index": {"bar": "missed, with an error in a change of 4.1% among films, against a bar of 3.5% and 19% for predicting no change", "least_change_taken_as_resolved": "7%"}, "dielectric constant κ": {"bar": "missed, with an error in a change of 37% (45% among films), against a bar of 15% and 90% for predicting no change", "least_change_taken_as_resolved": "57%"}, "Tauc gap": {"bar": "missed, with an error in a change of 23%, against a bar of 9% and 39% for predicting no change", "least_change_taken_as_resolved": "26%"}, "mean bond length": {"bar": "missed, with an error in a change of 2.7% among films, against a bar of 2% and 22% for predicting no change", "least_change_taken_as_resolved": "4%"}, "mean coordination number": {"bar": "missed, with an error in a change of 13% (15% among films), against a bar of 10% and 69% for predicting no change", "least_change_taken_as_resolved": "17%"}}}, "known_limit": "In the comparison with measurements, five of nine films with much La or Zr had a calculated κ of 1.6 to 1.8 times the measured one, though two of LaLuO₃ had a third too little. So a rise in κ that comes from adding either may not be real.", "atoms_in_the_cell": {"Al": 5, "O": 64, "Ta": 4, "Y": 3, "Zr": 21}, "density_g_per_cm3": 5.699, "youngs_modulus_gpa": 149.091, "mean_coordination": 6.212, "mean_bond_length_angstrom": 2.107, "formation_energy_ev_per_atom": -3.538, "static_dielectric_constant": 20.797, "refractive_index": 2.119, "tauc_gap_ev": 4.952, "bulk_modulus_gpa": 135.426, "shear_modulus_gpa": 56.623, "electronic_dielectric_constant": 4.341, "hse06_gap_between_levels_at_gamma_ev": 4.765, "failures": [], "structure_from_the_learned_potential": {"cubic_cell_side_angstrom": 10.593, "positions_angstrom": {"Al": [[6.497, 0.53, 3.627], [1.731, 8.347, 3.152], [3.351, 0.305, 4.037], [1.651, 2.139, 1.988], [0.111, 5.221, 1.517]], "O": [[5.641, 7.484, 3.626], [9.309, 6.288, 8.595], [6.772, 10.35, 2.023], [5.848, 4.791, 3.457], [1.449, 10.081, 7.143], [8.396, 4.756, 3.659], [6.781, 4.786, 6.321], [6.977, 4.811, 8.977], [5.513, 10.07, 7.357], [3.271, 9.696, 9.234], [4.481, 5.256, 1.336], [3.55, 9.289, 6.144], [4.8, 7.353, 7.37], [0.361, 5.083, 3.254], [2.781, 6.643, 9.371], [9.455, 0.609, 6.159], [10.578, 1.856, 2.506], [1.833, 1.332, 0.371], [3.079, 4.315, 3.745], [4.882, 10.071, 3.706], [5.696, 10.253, 10.315], [6.344, 2.208, 6.128], [4.092, 2.789, 0.768], [6.734, 7.398, 9.064], [3.352, 6.858, 5.265], [1.544, 6.681, 7.2], [9.775, 4.303, 0.294], [1.333, 6.184, 0.573], [4.56, 7.777, 0.07], [8.277, 7.894, 3.368], [2.047, 2.183, 7.151], [9.169, 1.755, 0.106], [7.091, 1.973, 8.921], [6.676, 7.396, 1.212], [6.978, 10.061, 5.052], [9.193, 3.192, 5.413], [3.874, 4.178, 6.475], [4.156, 1.643, 8.736], [1.487, 4.297, 9.154], [10.252, 8.497, 6.917], [0.29, 1.099, 8.702], [2.803, 1.715, 3.174], [9.614, 3.281, 8.461], [1.469, 3.722, 1.186], [3.734, 1.269, 5.487], [6.736, 2.338, 0.842], [0.818, 1.801, 4.958], [6.983, 4.767, 1.052], [7.134, 7.859, 6.335], [8.894, 9.457, 0.669], [0.718, 8.339, 9.591], [0.556, 7.719, 4.328], [9.737, 9.977, 3.518], [0.871, 8.723, 1.67], [4.439, 4.882, 9.166], [9.456, 6.641, 1.576], [7.973, 1.642, 3.814], [5.68, 2.252, 3.332], [3.529, 9.812, 1.286], [9.191, 6.246, 5.825], [3.057, 7.445, 2.391], [0.893, 4.197, 5.927], [2.111, 9.689, 4.143], [8.377, 10.136, 8.807]], "Ta": [[9.818, 1.2, 4.065], [9.583, 8.494, 2.024], [10.046, 4.895, 4.861], [5.539, 3.425, 1.829]], "Y": [[7.396, 0.607, 7.092], [8.92, 8.644, 5.271], [5.535, 3.337, 7.85]], "Zr": [[3.436, 5.932, 7.354], [5.397, 8.673, 5.532], [3.982, 6.01, 3.559], [3.223, 0.45, 7.296], [1.653, 8.388, 5.979], [7.642, 0.418, 0.013], [0.044, 2.287, 6.937], [0.347, 2.655, 10.058], [8.074, 3.474, 10.085], [5.327, 8.898, 1.856], [5.92, 6.075, 10.361], [2.881, 4.79, 0.008], [5.236, 8.786, 8.858], [3.79, 0.803, 10.516], [2.608, 3.003, 5.198], [7.328, 6.231, 2.742], [7.687, 6.243, 7.434], [7.057, 3.464, 4.778], [10.379, 9.745, 8.445], [2.464, 8.201, 0.186], [0.585, 6.261, 9.0]]}}, "structure_relaxed_by_dft": {"cubic_cell_side_angstrom": 10.58, "positions_angstrom": {"Al": [[6.495, 0.541, 3.616], [1.72, 8.317, 3.155], [3.348, 0.29, 4.022], [1.661, 2.145, 1.975], [0.116, 5.221, 1.513]], "O": [[5.637, 7.465, 3.644], [9.28, 6.287, 8.59], [6.781, 10.331, 2.025], [5.856, 4.783, 3.447], [1.437, 10.064, 7.15], [8.409, 4.757, 3.66], [6.78, 4.792, 6.3], [6.964, 4.81, 8.961], [5.503, 10.063, 7.35], [3.259, 9.694, 9.234], [4.479, 5.261, 1.338], [3.544, 9.241, 6.17], [4.821, 7.304, 7.346], [0.391, 5.094, 3.244], [2.779, 6.638, 9.349], [9.443, 0.602, 6.133], [10.577, 1.882, 2.503], [1.829, 1.333, 0.364], [3.123, 4.273, 3.715], [4.884, 10.054, 3.699], [5.683, 10.211, 10.322], [6.334, 2.212, 6.119], [4.058, 2.799, 0.776], [6.727, 7.41, 9.064], [3.291, 6.817, 5.26], [1.523, 6.662, 7.204], [9.768, 4.325, 0.274], [1.333, 6.183, 0.567], [4.554, 7.762, 0.064], [8.258, 7.909, 3.36], [2.05, 2.172, 7.153], [9.15, 1.766, 0.119], [7.077, 1.969, 8.917], [6.671, 7.388, 1.214], [6.973, 10.072, 5.039], [9.204, 3.192, 5.392], [3.869, 4.153, 6.47], [4.161, 1.637, 8.731], [1.492, 4.291, 9.136], [10.234, 8.484, 6.913], [0.267, 1.1, 8.699], [2.801, 1.691, 3.157], [9.59, 3.279, 8.445], [1.46, 3.727, 1.183], [3.725, 1.241, 5.478], [6.695, 2.327, 0.832], [0.833, 1.791, 4.959], [6.978, 4.753, 1.054], [7.135, 7.89, 6.332], [8.901, 9.451, 0.635], [0.715, 8.327, 9.585], [0.524, 7.711, 4.323], [9.73, 9.985, 3.488], [0.872, 8.702, 1.673], [4.435, 4.878, 9.158], [9.441, 6.63, 1.583], [7.96, 1.654, 3.806], [5.658, 2.234, 3.329], [3.521, 9.803, 1.294], [9.178, 6.25, 5.82], [3.05, 7.43, 2.398], [0.914, 4.193, 5.917], [2.122, 9.649, 4.154], [8.353, 10.13, 8.79]], "Ta": [[9.81, 1.218, 4.06], [9.564, 8.497, 2.017], [10.057, 4.912, 4.855], [5.52, 3.426, 1.832]], "Y": [[7.383, 0.61, 7.085], [8.915, 8.664, 5.264], [5.524, 3.328, 7.844]], "Zr": [[3.419, 5.911, 7.344], [5.403, 8.672, 5.517], [3.982, 5.998, 3.559], [3.213, 0.438, 7.297], [1.64, 8.365, 5.978], [7.627, 0.418, 0.006], [0.049, 2.28, 6.927], [0.34, 2.656, 10.045], [8.06, 3.477, 10.076], [5.329, 8.892, 1.84], [5.912, 6.07, 10.347], [2.882, 4.782, 0.008], [5.211, 8.763, 8.836], [3.791, 0.807, 10.513], [2.616, 2.985, 5.187], [7.34, 6.226, 2.739], [7.667, 6.254, 7.426], [7.058, 3.464, 4.768], [10.359, 9.727, 8.45], [2.456, 8.186, 0.189], [0.569, 6.251, 9.0]]}}, "run_times": ["melt and quench on the learned potential PET-MAD-S 1.6 (with VASP's single points, to correct its pressure), 6 runs (97 to 103 atoms): 3,874 to 10,172 s each on 4 vCPUs (AMD EPYC, Intel Xeon).", "r²SCAN+rVV10 relaxation in VASP, 6 runs (97 to 103 atoms): 272 to 716 s each on 16 vCPUs (AMD EPYC).", "r²SCAN response to a field in VASP, 4 runs (97 to 103 atoms): 1,922 to 2,633 s each on 16 vCPUs (AMD EPYC).", "r²SCAN+rVV10 force constants in VASP, 4 runs (97 to 103 atoms): 482 to 730 s each on 16 vCPUs (AMD EPYC).", "r²SCAN+rVV10 elastic constants in VASP, 6 runs (97 to 103 atoms): 677 to 1,490 s each on 16 vCPUs (AMD EPYC, Intel Xeon).", "HSE06 levels in VASP, 4 runs (97 to 103 atoms): 185 to 313 s each on 16 vCPUs (AMD EPYC, Intel Xeon).", "r²SCAN optical spectrum in VASP, 4 runs (97 to 103 atoms): 565 to 1,665 s each on 16 vCPUs (AMD EPYC)."]}